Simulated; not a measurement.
{"formula": "TlS", "space_group": "I4/mcm", "property": "relaxed structure and ground state", "method": {"name": "r²SCAN", "program": "ABINIT 10.8.3", "in_general": "The crystal is relaxed with density functional theory in ABINIT, a plane-wave PAW code, using r²SCAN, a meta-GGA functional, with spin. DFT starts from a learned potential's guess (PET-MAD or PET-OMat) where that lies near the starting structure, and from the starting structure too where the guess goes far. A few collinear magnetic orders are tried wherever a moment survives, and the relaxation keeps the starting symmetry unless such an order lowers it. All this is at 0 K, for perfectly ordered crystals, without zero-point energy, spin–orbit coupling, a Hubbard U or long-range dispersion forces. ABINIT's PAW files are the JTH set, which was made with PBE.", "caveats": ["Spin–orbit coupling, which is left out, may narrow or close this gap. In our tests on 202 insulators with thallium, pooled over methods from PBE and r²SCAN to hybrids and G₀W₀, it took 0.15 eV off the gap in the median, and up to 1.0."]}, "values": {"volume_Å3_per_atom": 26.81, "density_g_per_cm3": 7.32, "formation_energy_eV_per_atom": -0.327, "band_gap_eV": 0.8, "least_direct_gap_eV": 1.32, "magnetic_order": "none"}, "structure": {"cell": {"a": 7.878, "c": 6.911}, "sites": [["Tl", "4a", 0, 0, 0.25], ["Tl", "4b", 0, 0.5, 0.25], ["S", "8h", 0.1718, 0.6718, 0]], "relaxed_in": "r²SCAN", "starting_structure": "a measured one from the Crystallography Open Database", "before_relaxation": {"space_group": "I4/mcm", "cell": {"a": 7.786, "c": 6.8}, "sites": [["Tl", "4a", 0, 0, 0.25], ["Tl", "4b", 0, 0.5, 0.25], ["S", "8h", 0.179, 0.679, 0]]}}, "measured": ["Measured at an unlisted temperature: a = 7.786 Å and c = 6.800 Å (Hahn and Klingler, Zeitschrift für anorganische und allgemeine Chemie 260, 110, 1949; COD 1538054). The relaxed volume is 4.0% larger. In the measured cell, the relaxed fractional coordinates put every atom within 0.08 Å of its measured place."], "notes_on_the_results": {"notes": ["Relaxed TlS: space group I4/mcm, 8 atoms in the primitive cell, 26.81 Å³ per atom, 7.32 g/cm³", "Neighbours: Tl1 has 8 S at 3.39 Å and 2 Tl at 3.46 Å [TlS₈ square antiprism]. Tl2 has 4 S at 2.58 Å [TlS₄ tetrahedron, angles 96 to 117°]. S has 6 Tl (2 at 2.58 and 4 at 3.39 Å, the nearest two 84° apart).", "Formation energy: −0.327 eV per atom, from hcp Tl (space group P6_3/mmc) and orthorhombic S₈ (space group Fddd).", "Magnetism: no moments survive from a start with parallel spins.", "Band gap (r²SCAN): 0.80 eV, indirect, from the zone-boundary point k = (1, 0, 0) to a point near k = (0.5, 0.5, 0.25). The least direct gap is 1.32 eV, at a point near k = (1, 0, 0.08). Spin–orbit coupling, which is left out, may narrow or close this gap. In our tests on 202 insulators with thallium, pooled over methods from PBE and r²SCAN to hybrids and G₀W₀, it took 0.15 eV off the gap in the median, and up to 1.0. Here k is in the reciprocal axes of the conventional cell."]}, "run_times": {"this_calculation": ["ABINIT, r²SCAN single point (8 atoms, 3×3×3 k-mesh, spin-polarised, light settings): 68 s on 16 vCPUs (Intel Xeon).", "The learned potential PET-OMat, finite-difference Hessian to precondition DFT's relaxation, 2 runs (8 atoms): 11 to 12 s each on 4 vCPUs.", "ABINIT, r²SCAN relaxation, 2 runs (8 atoms): 2.9 min (3×3×3 k-mesh, 4 steps) and 6.9 min (5×5×5 k-mesh, 3 steps) on 16 vCPUs (Intel Xeon).", "ABINIT, r²SCAN single point with band energies (8 atoms, 45 k-points, bands at 60 k-points): 2.3 min on 16 vCPUs (Intel Xeon).", "Together these used 3.6 vCPU-hours."]}}